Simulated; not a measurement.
{"formula": "Zn2SeS", "space_group": "P3m1", "property": "point defect", "of": {"defect": "N on S's site"}, "method": {"name": "HSE06 supercell at one k-point, with the atoms held where r²SCAN left them after a search in PBEsol, and corrected for its size", "program": "VASP 6.6.1, with our DFT code for the band gap and the permittivities, and pydefect 0.10.1 for the correction", "known_error": "Only two deep acceptors' levels were checked, which were 0.06 and 0.13 eV deeper than measured."}, "notes": ["Charges from +1 to −1 were calculated, in a supercell of 48 atoms whose images lie 10.1 Å apart. There, at one mean-value k-point, away from Γ, VASP relaxed eight defect structures with PBEsol, and then, with r²SCAN, the best at each charge that the defect held. A relaxation stops, often at its first step in the second functional, once it is predicted to gain under 4 meV more in the first or 8 meV in the second, and that gain is counted. One that runs out of steps may have up to 50 meV left. The size correction (after Kumagai and Oba) uses a static permittivity of 8.7 to 9.2 by axis.", "Only the nearest neighbours are listed, so longer bonds may be left out.", "The remaining notes are on the crystal's structure and ground state.", "The gap in r²SCAN is typically 20 to 30% too narrow, by our tests."], "caution": "Some of these results are doubtful; see the notes after them.", "values": {"host_band_gap_eV": 2.66, "stable_charges": [0, -1], "transition_levels": [{"charges": "0/-1", "above_valence_band_eV": 0.13, "below_conduction_band_eV": 2.53, "kind": "shallow acceptor"}]}, "structure": {"cell": {"a": 3.903, "c": 6.411}, "sites": [["Zn", "1a", 0, 0, 0], ["Zn", "1b", "1/3", "2/3", 0.4775], ["Se", "1a", 0, 0, 0.6166], ["S", "1b", "1/3", "2/3", 0.1136]], "relaxed_in": "r²SCAN", "starting_structure": "a calculated one from the Open Quantum Materials Database"}, "ground_state": {"method": "r²SCAN", "program": "our DFT code", "energy_above_hull_meV_per_atom": 16, "magnetic_order": "none"}, "notes_on_the_results": {"notes": ["VASP then ran HSE06 on three of the defect's structures and on the perfect cell, with the atoms held. Those are the states that were stable in r²SCAN or might become so, and the hybrid hasn't tested any other charge. The valence-band top is the perfect cell's highest level, moved by r²SCAN's step from its k-point to the true top, and the gap of 2.7 eV is HSE06's by our DFT code.", "As the Fermi level rises through the gap, the defect's charge goes from 0 to −1. (0/−1) is shallow: no deeper state of its hole was found, and a hydrogen-like model with a calculated band mass of 0.75 free-electron masses binds it by roughly 0.13 eV. No positive state was found to be stable in the gap (though the crossing (+1/−1) lies only 0.02 eV inside the valence band).", "Counting from the valence-band top, the study from r²SCAN's energies, in the same gap, has (0/−1) shallow, about 0.13 eV from the valence-band top by a hydrogen-like model.", "At a charge of −1, it has 4 Zn at 1.97 Å, where S had 4 Zn at 2.33 to 2.37 Å.", "In HSE06 some of the charge is in a band at a charge of 0, so that state is left out.", "These further numbers aren't settled. A state at a charge of 0 isn't counted, since some of the charge is in a band. If it is counted, then by HSE06's own states, at +1, 0 and −1, (0/−1) lies 0.16 eV above the valence-band top. The energy of so spread a hole depends on the cell. At its one k-point, the perfect crystal's highest filled level lies 0.23 eV below the valence-band top, and the hole gains up to 0.13 eV by exchange with itself.", "A shallow level's depth isn't the hybrid's own, since the model takes its mass and permittivity from the study in r²SCAN. HSE06 often makes so wide a gap too narrow, by a few tenths of an eV or, in the widest, by over 2 eV, so levels may lie further from one edge or both than is given, and one just inside the true gap may be missed.", "The remaining notes are on the crystal's structure and ground state.", "Another structure of this formula, one from the Materials Project in space group P-4m2, lies 6 meV per atom below the crystal."]}, "run_times": {"this_property": ["Our DFT code, r²SCAN single point (4 atoms, 144 k-points): 4 s on 4 vCPUs (AMD EPYC).", "Our DFT code, HSE06 single point (4 atoms, 144 k-points): 11 s on 16 vCPUs (AMD EPYC).", "Our DFT code, r²SCAN single point with band energies (4 atoms, 288 k-points, bands at 4 k-points): 7 s on 4 vCPUs (AMD EPYC).", "Our DFT code, r²SCAN DFPT Γ-point phonons, permittivity and Born charges with their ground state (4 atoms, 240 k-points, further k-points of its own for the field's response): 36 s on 4 vCPUs (AMD EPYC).", "pydefect, finite-size charge corrections, 9 runs: 2 to 3 s each on 4 vCPUs (AMD EPYC), summing to 25 s.", "Its runs, timed or not, include those on the perfect crystal, and the semilocal search for the defect's structures."]}}